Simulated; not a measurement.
{"formula": "Sr2P3", "space_group": "P2_1/c", "property": "electric field gradients and quadrupole couplings", "method": {"name": "r²SCAN+rVV10", "program": "dft", "known_error": "In our tests on 74 crystals, 83 quadrupole couplings of various elements lay typically 10% from the measured ones, and within 25% four times in five, though small ones can be far off."}, "notes": ["The gradients are for atoms at rest. Vzz is the tensor's principal value of largest size. A coupling is the size of eQVzz/h, for the isotope's tabulated quadrupole moment Q (Stone, IAEA, INDC(NDS)-0833, 2021). A site's number counts its element's sites in the structure's order.", "The remaining notes are on the crystal's structure and ground state.", "The gap in r²SCAN+rVV10 is typically 20 to 30% too narrow, by our tests."], "caution": "Some of these results are doubtful; see the notes after them.", "values": {"sites": {"Sr1": {"Vzz_1e21_V_per_m2": -2.34, "asymmetry": 0.43, "Vzz_axis": "towards a neighbouring P", "isotope": "87Sr", "quadrupole_coupling_size_MHz": 17.3, "highest_NQR_line_MHz": 2.83}, "Sr2": {"Vzz_1e21_V_per_m2": -2.89, "asymmetry": 0.56, "Vzz_axis": "towards a neighbouring P", "isotope": "87Sr", "quadrupole_coupling_size_MHz": 21.3, "highest_NQR_line_MHz": 3.46}, "Sr3": {"Vzz_1e21_V_per_m2": -3.79, "asymmetry": 0.68, "Vzz_axis": "towards a neighbouring P", "isotope": "87Sr", "quadrupole_coupling_size_MHz": 28.0, "highest_NQR_line_MHz": 4.48}, "Sr4": {"Vzz_1e21_V_per_m2": -1.77, "asymmetry": 0.23, "Vzz_axis": "at 42° to its shortest bond (to P)", "isotope": "87Sr", "quadrupole_coupling_size_MHz": 13.0, "highest_NQR_line_MHz": 2.16}, "P1": {"Vzz_1e21_V_per_m2": -11.0, "asymmetry": 0.68}, "P2": {"Vzz_1e21_V_per_m2": -10.9, "asymmetry": 0.82}, "P3": {"Vzz_1e21_V_per_m2": 11.0, "asymmetry": 0.15}, "P4": {"Vzz_1e21_V_per_m2": 11.4, "asymmetry": 0.13}, "P5": {"Vzz_1e21_V_per_m2": -10.9, "asymmetry": 0.79}, "P6": {"Vzz_1e21_V_per_m2": -11.2, "asymmetry": 0.66}}}, "structure": {"cell": {"a": 6.061, "b": 11.687, "c": 13.851, "beta": 90.63}, "sites": [["Sr", "4e", 0.0472, 0.0217, 0.2599], ["Sr", "4e", 0.2469, 0.6243, 0.5155], ["Sr", "4e", 0.2526, 0.1255, 0.4908], ["Sr", "4e", 0.4516, 0.7284, 0.267], ["P", "4e", 0.0226, 0.238, 0.6631], ["P", "4e", 0.1108, 0.2026, 0.818], ["P", "4e", 0.2303, 0.1386, 0.0784], ["P", "4e", 0.2657, 0.6077, 0.0868], ["P", "4e", 0.3806, 0.0549, 0.8258], ["P", "4e", 0.4741, 0.0142, 0.6733]], "relaxed_in": "r²SCAN+rVV10", "starting_structure": "a guess, made by putting other elements into another crystal's structure, and relaxing or resizing it with learned potentials"}, "ground_state": {"method": "r²SCAN+rVV10", "program": "dft", "energy_above_hull_meV_per_atom": 28, "magnetic_order": "none"}, "notes_on_the_results": {"notes": ["Where the asymmetry is near 1, Vzz's sign and axis say little."]}, "run_times": {"this_property": ["r²SCAN+rVV10 single point with electric field gradients (40 atoms, 40 k-points): 27 s on 16 vCPUs (AMD EPYC)."]}}